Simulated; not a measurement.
{"formula": "Co4CuGa11", "space_group": "P2/m", "property": "relaxed structure and formation energy", "method": {"name": "r²SCAN", "program": "dft", "known_error": "On magnetic metals in our tests, it missed measured formation enthalpies by 0.08 eV per atom and volumes by 2% on average. Its competing phases and elements may have used any of our builds. Put on one zero, their energies agreed within 0.13 meV per atom in nine of ten, but about one magnetic run in fifty ended in another state."}, "notes": ["A learned potential took the relaxation's first steps, and DFT finished it. No distortion of lower symmetry was looked for, except any that an order of spins or orbitals brings, so the crystal may be unstable against one.", "The hull is built from a list of measured and predicted phases of these elements, in the same method. Most of those were relaxed by a learned potential and then loosely by DFT, which in a few left the potential's cell as it was.", "In our tests the cohesive energies of 22 transition metals missed by 0.4 eV per atom on average, and a compound carries its elements' errors in proportion.", "The states at the Fermi level are averaged over about 0.1 eV.", "A label such as Co1 counts that element's sites, in the structure's order.", "The formation energy is relative to ferromagnetic fcc Co (lower in r²SCAN than its usual form), fcc Cu and α-Ga.", "Our list of phases has no other structure of this formula, so none was compared.", "r²SCAN puts the magnetic metals Cr, Fe and Co too low in energy beside many of their compounds, so one that has been made can seem unstable, most of all where that element is among its competing phases. In our tests, the formation energies of CoSb, Co₂P, Zr₂Co, HfCo₂, FeGe, FeSi and Cr₃Si lay about 0.1 to 0.2 eV per atom above measured ones, but those of Pt's alloys with Cr or Fe (CrPt₃, FePt, FePt₃ and Fe₃Pt) lay about as far below."], "caution": "Some of these results are doubtful; see the notes after them.", "structure": {"cell": {"a": 6.174, "b": 6.28, "c": 6.24, "beta": 90.72}, "sites": [["Co", "2m", 0.1623, 0, 0.6399], ["Co", "2n", 0.3472, 0.5, 0.1555], ["Cu", "1a", 0, 0, 0], ["Ga", "1b", 0, 0.5, 0], ["Ga", "1g", 0.5, 0, 0.5], ["Ga", "1h", 0.5, 0.5, 0.5], ["Ga", "4o", 0.146, 0.2304, 0.3271], ["Ga", "4o", 0.3381, 0.2525, 0.853]], "relaxed_in": "r²SCAN", "before_relaxation": {"source": "a guess, made by putting other elements into another crystal's structure, and relaxing or resizing it with learned potentials", "space_group": "P2/m", "cell": {"a": 6.166, "b": 6.295, "c": 6.223, "beta": 90.79}, "sites": [["Co", "2m", 0.1624, 0, 0.6396], ["Co", "2n", 0.348, 0.5, 0.1555], ["Cu", "1a", 0, 0, 0], ["Ga", "1b", 0, 0.5, 0], ["Ga", "1g", 0.5, 0, 0.5], ["Ga", "1h", 0.5, 0.5, 0.5], ["Ga", "4o", 0.1464, 0.2298, 0.326], ["Ga", "4o", 0.3373, 0.2528, 0.8521]]}}, "values": {"formation_energy_eV_per_atom": -0.178, "energy_above_hull_meV_per_atom": 13, "cohesive_energy_eV_per_atom": 3.56, "band_gap_eV": 0.0, "states_at_fermi_level_per_eV_per_atom": 0.29, "unenhanced_sommerfeld_coefficient_mJ_per_K2_per_mol_of_atoms": 0.68, "density_g_per_cm3": 7.32, "volume_Å3_per_atom": 15.12, "magnetic_order": "ferromagnetic", "kind_of_order_is_decided_in_this_method": true, "net_moment_μB_per_formula_unit": 1.66, "dimensions_of_bonding": 3, "is_polar": false, "nearest_neighbours_Å": {"Co–Ga": 2.27, "Co–Cu": 2.47}, "neighbours": {"Co1": "7 Ga at 2.27 to 2.43 Å, 1 Cu at 2.47 Å and 1 Co at 2.64 Å", "Co2": "8 Ga at 2.34 to 2.49 Å and 1 Co at 2.72 Å", "Cu": "2 Co at 2.47 Å and 10 Ga (4 at 2.65, 4 at 2.79 and 2 at 3.14 Å) [distorted cuboctahedron]", "Ga1": "2 Co at 2.34 Å (180° apart), 8 Ga (4 at 2.77 and 4 at 2.79 Å) and 2 Cu at 3.14 Å [distorted cuboctahedron]", "Ga2 and Ga3": "2 Co at 2.27 to 2.34 Å (180° apart) and 8 Ga at 2.82 to 2.96 Å", "Ga4": "3 Co (1 at 2.36, 1 at 2.40 and 1 at 2.43 Å), 1 Cu at 2.65 Å and 5 Ga at 2.79 to 2.96 Å", "Ga5": "3 Co (1 at 2.33, 1 at 2.45 and 1 at 2.49 Å), 4 Ga at 2.70 to 2.90 Å and 1 Cu at 2.79 Å"}, "lowest_mixture_of_other_formulas": [{"formula": "CoGa3", "space_group": "P4_2/mnm", "share_of_atoms": 0.5, "formation_energy_eV_per_atom": -0.187, "structure_is_from": "the Materials Project"}, {"formula": "CoCuGa3", "space_group": "P3m1", "share_of_atoms": 0.312, "formation_energy_eV_per_atom": -0.192, "structure_is_from": "our own calculations"}, {"formula": "CoGa2", "space_group": "P4/mmm", "share_of_atoms": 0.188, "formation_energy_eV_per_atom": -0.204, "structure_is_by_analogy": true}], "energy_above_that_mixture_meV_per_atom": 13}, "notes_on_the_results": {"notes": ["The relaxed crystal is itself among the listed phases, one built by analogy with a form of Co₄ZnGa₁₁.", "DFT often gives a metal weak moments that the real one lacks, so this one's may not be real."]}, "run_times": {"relaxation_and_ground_state": ["The learned potential PET-OMat, first guess at the structure, which DFT may not use (16 atoms): 7 s on 4 vCPUs (Intel Xeon).", "r²SCAN single point, 2 runs (16 atoms): 23 s (128 k-points, light settings) and 26 s (36 k-points, spin-polarised) on 4 vCPUs (AMD EPYC).", "r²SCAN single point, 16 runs (spin-polarised): from 15 s (16 atoms, 128 k-points, light settings) to 2.3 min (32 atoms, 64 k-points, light settings) on 16 vCPUs, summing to 19 min.", "r²SCAN relaxation, 3 runs (spin-polarised): from 44 s (16 atoms, 150 k-points, 5 steps) to 92 s (32 atoms, 75 k-points, 6 steps) on 16 vCPUs (AMD EPYC), summing to 3.1 min.", "r²SCAN single point, 18 runs (spin-polarised, light settings): from 1.7 min (16 atoms, 128 k-points) to 4.6 min (32 atoms, 64 k-points) on 16 vCPUs, summing to 54 min.", "r²SCAN single point with band energies, 3 runs (16 atoms, 384 k-points, spin-polarised): from 45 s (bands at 48 k-points) to 81 s (bands at 281 k-points) on 16 vCPUs (AMD EPYC), summing to 2.9 min.", "Together these used 21 vCPU-hours."]}}